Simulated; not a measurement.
{"material": "amorphous Al₆₀La₃₄Ta₆ oxide", "nominal_atomic_percent": {"Al": 23.44, "La": 13.28, "O": 60.94, "Ta": 2.34}, "how_its_cells_were_made": "The learned potential PET-MAD-S 1.6 cooled 6 melts of about 98 atoms (starting temperature 3400 to 3900 K) at 74 to 85 K/ps, with its pressure corrected to DFT's, to 45% of their starting temperature, and then to 300 K in a few ps. VASP, in r²SCAN+rVV10 without spin, then relaxed each glass's atoms and volume at 0 K. Springs kept the hot anions from pairing. So fast a quench leaves more disorder than a real glass has, and the composition may really crystallise or unmix.", "cell": "Number 5 of 6. One cell's values scatter about the glass's.", "atoms_in_the_cell": {"Al": 23, "La": 13, "O": 59, "Ta": 2}, "structure": {"method": "A learned potential's quench, last relaxed in r²SCAN+rVV10 by our DFT code.", "cubic_cell_side_angstrom": 10.894, "positions_angstrom": {"Al": [[6.67, 4.46, 10.77], [4.98, 4.89, 8.66], [0.03, 2.0, 1.25], [0.35, 6.6, 10.47], [2.76, 2.06, 10.82], [2.75, 0.77, 8.17], [3.22, 8.97, 7.21], [2.25, 6.48, 5.8], [7.08, 2.71, 5.74], [7.02, 5.66, 5.11], [10.11, 5.75, 5.08], [6.88, 10.39, 5.1], [1.14, 0.2, 5.59], [9.83, 2.88, 6.18], [4.08, 4.36, 5.91], [5.76, 7.51, 0.46], [9.62, 4.26, 0.62], [5.43, 7.1, 6.8], [2.56, 0.37, 2.43], [9.53, 3.54, 3.19], [8.29, 1.28, 3.18], [5.42, 1.73, 9.28], [9.36, 10.66, 5.56]], "La": [[4.07, 0.72, 5.22], [8.68, 5.47, 8.37], [0.04, 8.3, 7.7], [5.65, 3.4, 2.97], [8.36, 6.94, 1.98], [1.81, 3.42, 3.78], [2.9, 8.56, 10.63], [4.84, 7.57, 3.66], [1.64, 4.05, 8.37], [5.8, 10.7, 1.21], [7.16, 9.36, 8.66], [0.72, 8.38, 3.52], [9.17, 1.74, 9.2]], "O": [[4.95, 8.68, 7.33], [2.55, 9.83, 5.82], [2.5, 9.64, 1.78], [10.32, 1.22, 5.78], [10.81, 9.7, 5.51], [2.65, 3.8, 10.72], [2.56, 9.92, 8.57], [6.08, 4.17, 5.62], [0.08, 3.82, 2.08], [5.85, 3.53, 9.4], [6.9, 0.8, 9.55], [8.27, 3.93, 10.27], [10.17, 8.7, 1.67], [10.53, 2.96, 10.69], [6.16, 5.98, 7.94], [8.24, 2.65, 6.99], [1.79, 1.59, 1.36], [3.33, 4.62, 2.53], [6.58, 7.31, 5.52], [8.59, 5.43, 5.88], [4.25, 7.03, 1.27], [8.79, 7.67, 8.26], [10.4, 3.95, 4.77], [1.7, 0.69, 3.95], [0.39, 6.7, 5.9], [8.35, 10.67, 4.07], [2.39, 7.45, 7.32], [6.38, 8.34, 1.92], [4.18, 0.94, 2.7], [2.47, 7.2, 4.17], [9.87, 1.78, 2.71], [0.39, 8.37, 10.17], [9.69, 10.26, 8.97], [5.25, 8.88, 10.36], [8.07, 9.25, 0.03], [6.35, 1.19, 5.36], [0.27, 5.99, 8.85], [9.83, 5.97, 0.31], [7.0, 1.47, 2.08], [2.2, 4.68, 5.77], [1.99, 1.32, 6.66], [7.97, 10.12, 6.48], [4.48, 1.11, 7.91], [10.22, 0.49, 0.49], [5.47, 9.74, 4.39], [8.11, 2.78, 4.23], [6.88, 6.24, 10.86], [1.92, 1.72, 9.35], [9.98, 6.59, 3.58], [3.97, 3.04, 4.71], [8.46, 4.31, 2.0], [3.93, 4.03, 7.61], [1.85, 6.4, 0.46], [4.22, 6.18, 5.83], [5.29, 4.3, 0.94], [6.54, 5.7, 3.42], [4.37, 1.35, 10.7], [4.12, 5.86, 9.84], [10.47, 3.48, 7.68]], "Ta": [[3.46, 5.27, 0.74], [9.88, 9.63, 10.88]]}}, "density": {"method": "The volume that VASP's r²SCAN+rVV10 gave after the learned potential's quench.", "known_error": "It was 4% from the measured density (root mean square) in 45 oxide glasses and dense films.", "g_per_cm3": 4.79}, "thermal_conductivity": {"method": "Calculated by the harmonic theory of Allen and Feldman, in r²SCAN+rVV10 without spin, by our plane-wave PAW DFT code. That relaxed the cell's atoms again at its volume, to 0.003 eV/Å, and found its force constants by perturbation theory, at 500 eV and Γ. They were interpolated to 4×4×4 wavevectors, with the long-ranged forces of the Born charges. A mode's diffusivity sums its couplings to the others by the heat flux, and we gave that sum's delta function a Gaussian's standard deviation of 1.2 meV, which is four spacings of the lower half of the modes. The modes have Bose–Einstein statistics, and the structure is frozen at every temperature. Anharmonicity, the long free paths of sound waves, any electrons' heat and a film's interfaces are left out.", "known_error": "It usually reads low, and it failed its check on films. For about 55 bulk oxide glasses at room temperature, it gave a median 0.8 of the measured value, and 0.65 to 1.1 for eight in ten. About a quarter of those were measured as diffusivities, which we multiplied by our own heat capacities. For 19 oxide and nitride films the median was 0.8 too, but that range was 0.5 to 1.6, and it predicted the changes between one laboratory's films no better than assuming none. In–Zn and In–Ga–Zn oxides read 0.45 to 0.75, and no oxide of Hf or Zr could be checked. Other temperatures are nearly unchecked, and the cold values can be much lower still, as Si₃N₄'s was at 100 K.", "at_300_k_w_per_m_k": 0.81, "along_x_y_and_z_at_300_k_w_per_m_k": [0.88, 0.774, 0.775], "by_temperature_w_per_m_k": {"100 K": 0.391, "150 K": 0.549, "200 K": 0.665, "250 K": 0.748, "300 K": 0.81, "400 K": 0.888, "500 K": 0.933, "600 K": 0.961}}, "dielectric_response": {"method": "Perturbation theory in r²SCAN+rVV10 by our DFT code, on a shifted 2×2×2 mesh, with the ions' part from the harmonic modes at Γ. One soft mode can dominate that part in a cell.", "known_error": "These weren't themselves checked against measurements. In 356 oxide cells both constants were a median 2% above those of a method in VASP, whose static constant erred by about 25% against measured oxides. That one was 1.6 to 1.8 times too high for five of nine films with much La or Zr, and only 0.4 to 0.6 of the four highest measured constants, those of Nb₂O₅, SrTa₂O₆, LaLuO₃ and a bismuth borate.", "electronic_dielectric_constant": 3.41, "static_dielectric_constant": 18.8, "mean_born_charges_e": {"Al": 2.7, "La": 4.03, "O": -2.12, "Ta": 5.36}}, "run_times": ["r²SCAN+rVV10 relaxation, perturbation theory with a field and Allen–Feldman sums in our DFT code (97 atoms): 425 s on 16 vCPUs (AMD EPYC)."]}